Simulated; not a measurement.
{"formula": "NiRh6Ga5", "space_group": "Immm", "property": "magnetic ground state among collinear orders", "method": {"name": "r²SCAN", "program": "dft", "known_error": "On metals of V to Ni other than oxides and halides in our tests, it told rightly whether a magnet has a net moment or is an antiferromagnet in 82 of 96, made strong magnets' net moments 14% too large on average, and gave moments to 13 of 22 that have no magnetic order. Its competing phases and elements may have used any of our builds. Put on one zero, their energies agreed within 0.13 meV per atom in nine of ten, but about one magnetic run in fifty ended in another state."}, "notes": ["The moments are spins alone, and a site's is that within a sphere whose radius is about 0.4 of its atom's shortest bond.", "A label such as Rh1 counts that element's sites, in the structure's order.", "Plain r²SCAN's moments in the antiferromagnetic metals that we tested were about right where the measured ones are large, but 1 to 2 μB too high where those are about 2 μB or less. Plain r²SCAN also gives moments, small or large, to many metals that have no magnetic order."], "caution": "Some of these results are doubtful; see the notes after them.", "values": {"magnetic_order": "antiferromagnetic", "kind_of_order_is_decided_in_this_method": true, "net_moment_μB_per_formula_unit": 0.0, "site_moments_μB": {"Ni": [1.04, -1.04], "Rh1": [0.12, -0.12], "Rh2": [0.06, -0.06]}, "list_of_orders": [{"order": "the ground state's order (spins opposed in none of the Ni–Ni pairs at 4.21 Å, none at 5.99 Å and 2/3 at 7.32 Å)", "energy_meV_per_magnetic_atom": -11.2}, {"order": "spins opposed in all of the Ni–Ni pairs at 4.21 Å, none at 5.99 Å and 2/3 at 7.32 Å", "energy_meV_per_magnetic_atom": -3.0}, {"order": "spins opposed in all of the Ni–Ni pairs at 4.21 Å, all at 5.99 Å and 1/3 at 7.32 Å", "energy_meV_per_magnetic_atom": -2.1}, {"order": "parallel spins", "energy_meV_per_magnetic_atom": 0}]}, "structure": {"cell": {"a": 4.226, "b": 5.974, "c": 12.667}, "sites": [["Ni", "2a", 0, 0, 0], ["Rh", "4h", 0, 0.2465, 0.5], ["Rh", "8l", 0, 0.2526, 0.1682], ["Ga", "2d", 0.5, 0, 0.5], ["Ga", "4i", 0, 0, 0.3323], ["Ga", "4j", 0.5, 0, 0.1609]], "relaxed_in": "r²SCAN", "starting_structure": "a calculated one from the Alexandria database"}, "ground_state": {"method": "r²SCAN", "program": "dft", "energy_above_hull_meV_per_atom": 0}, "notes_on_the_results": {"notes": ["By their coarse meshes of k-points, the list's energies can be several meV off.", "Spins are parallel out to 5.97 Å, and opposed in 2/3 of the Ni–Ni pairs at 7.32 Å and in none at 8.45 Å. The spins form alternating (001) layers, 6.3 Å apart.", "This is the lowest state found from six collinear starts. The list's distances and energies, per Ni, are from rougher runs with fewer k-points, on the structure relaxed from parallel spins. With the two compared states relaxed and with the full k-points, this state lies 5.3 meV per Ni below parallel spins. The list leaves out further states, from +7.6 up."]}}